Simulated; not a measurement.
{"material": "amorphous SiO₂/largely crystalline HfO₂ with an oxide layer of 50% La and 50% Ra", "family": "dipole layers between amorphous silica and largely crystalline hafnia", "design": {"dopant": "La", "codopant": "Ra", "share": 50}, "added_cations_1e14_per_cm2": {"La": 3.63, "Ra": 3.63}, "method": "Learned potentials made this structure. NEP89 quenched the two films, and PET-MAD relaxed them, and then, with every mass set to 25 u, melted the middle of the stack at 5000 K, held it at 3200 K for 4.5 ps, cooled it to 1400 K in 9 ps and then to 100 K, and relaxed it. r²SCAN at 500 eV (PAW, Γ point, dipole correction) then relaxed it for up to 12 steps, towards 0.12 eV/Å. Atoms tagged 0 stayed where the potentials put them, and those tagged 2 moved as one body. The undoped stacks' and crystalline oxides' values were calculated beforehand in the DFT code, with the same PAW files. A threshold shift is the vacuum step of a blank, which is the same stack with a layer of HfO₂, less this stack's.", "check_against_measurements": "This method missed its check: for six elements, differences between mean shifts were 0.32 V off, where 0.25 was allowed and predicting no change gives 0.44. That supports a large change's direction, and not its size. The other quantities are unchecked. No measured shift was compared for Ra.", "limits": "There is no silicon channel, gate metal or fixed charge, and the layer was put at the interface by hand. The potentials have no explicit long-range electrostatics. PET-MAD's energies favour large dipoles more than r²SCAN's do, so it probably exaggerates differences between layers. The slab's free faces can set its gap. The melt's height is fixed by an assumed volume for each oxide, which the added thickness mostly repeats.", "note": "This is one small glass. Its step scatters from glass to glass by 0.6 to 1.2 V, depending on the layer, so only the mean of many is a prediction. A state's shares are as the DFT code divides it among the atoms, and another division would give other shares.", "zero_of_the_shifts": "The blank only adds HfO₂ to HfO₂, which should shift nothing, yet its vacuum step lies 0.26 ± 0.05 V from that of the stack with no layer, for an unknown cause. So the zero of these shifts is unsure by about that much, and those from the blank were mostly more negative than the measured ones.", "threshold_shift_of_all_cells_V": {"mean": -1.103, "standard_error": 0.084, "cells": 127, "mean_from_the_stack_with_no_layer": -0.842}, "r2SCAN": {"vacuum_step_hafnia_less_silica_eV": -1.881, "slab_gap_eV": 3.416, "highest_filled_state_shares": {"O": 0.86, "Si": 0.0, "Hf": 0.01, "Ra": 0.03, "La": 0.11}, "lowest_empty_state_shares": {"O": 0.4, "Si": 0.0, "Hf": 0.6, "Ra": 0.0, "La": 0.0}, "threshold_shift_V": 0.931, "largest_force_left_eV_per_angstrom": 0.07, "dopants": {"La": {"effective_coordination_number": 4.7, "oxygen_bond_angstrom": 2.366, "share_of_its_oxygens_on_Si": 0.42, "share_of_its_oxygens_on_Hf": 0.58}, "Ra": {"effective_coordination_number": 6.4, "oxygen_bond_angstrom": 2.841, "share_of_its_oxygens_on_Si": 0.52, "share_of_its_oxygens_on_Hf": 0.48}}, "Si_O_Si_bridges": 43, "oxygens_on_one_Si": 10, "O_O_bonds": 0}, "structure_from_the_learned_potentials": {"cell_angstrom": [10.5, 10.5, 30.0], "elements": "O O O O Si O O Si O O O Si O O Si O O Si O O O O O O O O O O Si O Si O Si O O Si O Si O O O O Si O Si O O Si O O Si Si Si O O Si O O O O O Si Si O Si Si O Si Si Si O O O O O O O O O O Hf Hf Hf Hf Hf O Hf O O Hf Hf O O O O O O O O Hf O O O Hf Hf O Hf O O Hf Hf O Hf O O Hf O O O O O O Hf O O Hf Hf Hf O O Hf Hf Hf O Hf O O O O O O O O O O O Ra O La La O O O Ra O La O Ra O O Ra La", "tags": "010000101011000010001100101101100111011101101010101010001111111000110110212121212221211122121222221122121221111222212111122112112111222211111221111111111111111111", "positions_angstrom": [[1.927, 1.31, 7.825], [7.958, 2.964, 13.146], [3.949, 4.829, 6.054], [0.362, 1.265, 5.704], [1.901, 1.433, 6.192], [4.692, 8.739, 5.57], [6.318, 7.997, 12.543], [2.369, 4.428, 6.184], [9.676, 1.052, 12.044], [0.579, 6.617, 7.628], [9.011, 6.952, 12.743], [4.243, 4.434, 14.445], [9.398, 4.539, 7.405], [5.057, 4.369, 8.255], [8.849, 8.543, 6.25], [2.846, 0.21, 5.678], [0.051, 9.092, 12.17], [0.757, 1.27, 8.942], [10.086, 7.746, 5.529], [2.122, 8.178, 6.049], [10.33, 2.458, 14.192], [6.404, 10.29, 11.326], [7.41, 8.107, 5.617], [7.438, 3.297, 8.63], [5.72, 2.48, 10.342], [5.612, 6.641, 6.864], [4.992, 8.346, 10.11], [1.091, 6.649, 12.452], [5.364, 5.053, 6.824], [2.079, 4.432, 11.436], [3.954, 1.783, 13.314], [6.166, 9.104, 7.688], [8.04, 3.655, 7.153], [4.686, 3.242, 13.38], [0.133, 5.034, 9.732], [8.867, 8.338, 9.455], [9.86, 1.13, 8.137], [10.209, 10.312, 11.109], [4.195, 1.059, 11.868], [0.878, 2.594, 9.856], [2.357, 2.89, 5.631], [9.047, 9.848, 10.074], [6.312, 8.608, 11.069], [6.804, 4.389, 6.343], [1.277, 1.941, 14.765], [1.598, 4.3, 7.64], [2.802, 5.093, 13.934], [5.981, 8.136, 6.38], [10.077, 3.7, 11.859], [1.528, 5.65, 5.429], [5.356, 0.955, 10.706], [9.491, 1.085, 6.55], [6.114, 3.803, 9.436], [8.904, 10.156, 6.098], [3.611, 9.394, 7.876], [0.962, 7.053, 6.111], [4.506, 0.796, 14.469], [10.006, 7.474, 10.257], [7.449, 7.933, 10.118], [0.94, 0.131, 10.105], [6.476, 4.934, 10.509], [9.441, 2.542, 12.806], [2.482, 5.706, 12.388], [8.875, 8.168, 7.824], [4.966, 9.235, 8.767], [0.256, 5.11, 8.143], [3.694, 6.622, 12.05], [0.72, 3.916, 10.736], [3.306, 9.262, 6.277], [10.272, 7.439, 11.886], [4.959, 0.281, 9.317], [8.444, 2.309, 6.33], [2.565, 6.515, 24.508], [3.235, 0.12, 20.511], [2.561, 1.265, 24.511], [3.497, 7.746, 19.421], [6.063, 8.955, 24.567], [7.865, 5.266, 18.819], [4.31, 1.305, 22.557], [5.409, 6.099, 18.425], [9.564, 5.144, 23.037], [4.313, 2.558, 24.141], [0.814, 7.807, 24.139], [4.085, 7.512, 17.427], [7.812, 7.808, 24.139], [9.038, 5.104, 15.877], [0.773, 5.968, 20.172], [0.465, 7.795, 19.646], [7.812, 1.308, 22.556], [0.814, 2.557, 24.14], [0.356, 1.814, 20.571], [2.564, 8.955, 24.571], [4.088, 4.162, 19.26], [0.815, 4.029, 22.751], [0.809, 1.306, 22.555], [2.564, 3.706, 24.569], [9.562, 6.512, 24.509], [7.81, 6.557, 22.554], [5.861, 7.657, 20.651], [4.379, 6.143, 20.345], [6.062, 6.514, 24.509], [9.564, 3.703, 24.562], [10.453, 9.315, 17.318], [2.566, 10.394, 23.042], [9.84, 9.388, 19.15], [6.063, 1.265, 24.511], [6.063, 5.144, 23.038], [3.018, 5.882, 16.974], [9.482, 5.562, 20.914], [7.693, 1.195, 20.37], [3.853, 2.043, 20.201], [7.813, 9.28, 22.751], [6.063, 10.394, 23.041], [9.564, 8.952, 24.562], [6.064, 3.706, 24.566], [6.2, 4.165, 18.957], [4.311, 6.555, 22.552], [2.095, 2.755, 20.547], [0.601, 0.67, 19.032], [9.133, 2.625, 20.064], [6.148, 5.139, 20.888], [4.313, 4.028, 22.752], [4.313, 7.806, 24.139], [6.022, 2.363, 19.911], [6.15, 10.455, 20.962], [7.814, 2.558, 24.14], [7.153, 9.148, 17.351], [7.701, 6.577, 20.338], [4.313, 9.278, 22.752], [2.559, 5.52, 20.958], [2.738, 4.007, 17.57], [4.746, 9.282, 20.158], [9.565, 10.393, 23.039], [0.817, 9.28, 22.752], [2.564, 5.143, 23.039], [7.813, 4.03, 22.75], [8.06, 0.159, 18.696], [2.865, 8.632, 16.364], [5.223, 9.6, 18.277], [9.521, 0.096, 20.948], [3.534, 1.924, 18.175], [9.564, 1.261, 24.512], [0.812, 6.554, 22.554], [4.061, 3.69, 15.897], [6.62, 3.394, 17.186], [1.062, 4.773, 18.521], [9.342, 2.915, 17.047], [2.374, 2.094, 13.574], [7.064, 5.897, 16.292], [7.187, 5.278, 12.523], [5.686, 7.959, 16.331], [5.526, 5.432, 14.415], [8.258, 8.024, 16.12], [0.327, 6.941, 15.996], [8.173, 8.103, 19.078], [5.336, 1.582, 16.51], [1.544, 2.766, 16.196], [3.923, 8.56, 13.724], [1.119, 0.395, 15.152], [7.099, 0.171, 16.113], [8.155, 9.623, 13.933], [1.948, 0.041, 17.232]]}, "structure_after_r2SCAN": {"cell_angstrom": [10.5, 10.5, 30.0], "elements": "O O O O Si O O Si O O O Si O O Si O O Si O O O O O O O O O O Si O Si O Si O O Si O Si O O O O Si O Si O O Si O O Si Si Si O O Si O O O O O Si Si O Si Si O Si Si Si O O O O O O O O O O Hf Hf Hf Hf Hf O Hf O O Hf Hf O O O O O O O O Hf O O O Hf Hf O Hf O O Hf Hf O Hf O O Hf O O O O O O Hf O O Hf Hf Hf O O Hf Hf Hf O Hf O O O O O O O O O O O Ra O La La O O O Ra O La O Ra O O Ra La", "tags": "010000101011000010001100101101100111011101101010101010001111111000110110212121212221211122121222221122121221111222212111122112112111222211111221111111111111111111", "positions_angstrom": [[1.927, 1.31, 7.825], [7.673, 3.003, 12.654], [3.949, 4.829, 6.054], [0.362, 1.265, 5.704], [1.901, 1.433, 6.192], [4.692, 8.739, 5.57], [6.358, 7.953, 12.501], [2.369, 4.428, 6.184], [9.527, 1.075, 11.859], [0.579, 6.617, 7.628], [9.126, 6.962, 12.761], [3.942, 4.251, 14.316], [9.398, 4.539, 7.405], [5.057, 4.369, 8.255], [8.849, 8.543, 6.25], [2.846, 0.21, 5.678], [-0.003, 9.118, 12.066], [0.757, 1.27, 8.942], [10.086, 7.746, 5.529], [2.122, 8.178, 6.049], [9.819, 2.363, 14.069], [6.305, 10.308, 11.368], [7.41, 8.107, 5.617], [7.438, 3.297, 8.63], [5.616, 2.496, 10.338], [5.612, 6.641, 6.864], [4.953, 8.371, 10.124], [1.179, 6.729, 12.266], [5.364, 5.053, 6.824], [2.065, 4.4, 11.326], [3.406, 1.603, 13.096], [6.166, 9.104, 7.688], [8.04, 3.655, 7.153], [4.211, 2.995, 13.297], [0.091, 5.032, 9.722], [8.819, 8.341, 9.429], [9.86, 1.13, 8.137], [10.145, 10.33, 11.019], [3.959, 0.95, 11.707], [0.838, 2.59, 9.836], [2.357, 2.89, 5.631], [9.002, 9.858, 9.98], [6.283, 8.637, 11.068], [6.804, 4.389, 6.343], [0.77, 1.712, 14.444], [1.598, 4.3, 7.64], [2.605, 5.096, 13.819], [5.981, 8.136, 6.38], [10.056, 3.714, 11.854], [1.528, 5.65, 5.429], [5.264, 0.959, 10.687], [9.491, 1.085, 6.55], [6.102, 3.792, 9.435], [8.904, 10.156, 6.098], [3.611, 9.394, 7.876], [0.962, 7.053, 6.111], [3.678, 0.595, 14.335], [9.954, 7.456, 10.196], [7.402, 7.967, 10.092], [0.929, 0.118, 10.078], [6.48, 4.963, 10.449], [9.173, 2.546, 12.562], [2.488, 5.677, 12.237], [8.875, 8.168, 7.824], [4.966, 9.235, 8.767], [0.256, 5.11, 8.143], [3.806, 6.429, 11.916], [0.671, 3.902, 10.711], [3.306, 9.262, 6.277], [10.296, 7.467, 11.795], [5.012, 0.291, 9.261], [8.444, 2.309, 6.33], [2.027, 6.098, 24.116], [2.623, -0.309, 20.244], [2.023, 0.849, 24.119], [2.919, 7.337, 19.118], [5.525, 8.538, 24.175], [7.343, 4.904, 18.49], [3.772, 0.888, 22.165], [4.826, 5.666, 18.088], [9.026, 4.727, 22.645], [3.775, 2.142, 23.749], [0.276, 7.39, 23.747], [3.494, 7.113, 17.126], [7.274, 7.391, 23.747], [8.56, 4.856, 15.343], [0.214, 5.564, 19.8], [-0.12, 7.391, 19.294], [7.274, 0.891, 22.164], [0.275, 2.14, 23.748], [-0.155, 1.345, 20.149], [2.026, 8.539, 24.179], [3.574, 3.721, 18.98], [0.277, 3.612, 22.359], [0.271, 0.89, 22.163], [2.026, 3.29, 24.177], [9.024, 6.095, 24.117], [7.272, 6.141, 22.162], [5.305, 7.261, 20.28], [3.828, 5.718, 19.978], [5.523, 6.097, 24.117], [9.025, 3.286, 24.17], [10.079, 8.837, 16.88], [2.027, 9.977, 22.65], [9.335, 8.965, 18.646], [5.525, 0.848, 24.119], [5.525, 4.727, 22.646], [2.318, 5.534, 16.821], [8.937, 5.162, 20.55], [7.178, 0.754, 19.96], [3.333, 1.615, 19.874], [7.275, 8.864, 22.359], [5.525, 9.977, 22.649], [9.026, 8.535, 24.17], [5.526, 3.289, 24.174], [5.684, 3.772, 18.613], [3.773, 6.138, 22.16], [1.576, 2.32, 20.209], [0.068, 0.267, 18.564], [8.619, 2.186, 19.731], [5.63, 4.754, 20.527], [3.775, 3.612, 22.36], [3.775, 7.389, 23.747], [5.522, 1.951, 19.537], [5.602, 10.045, 20.572], [7.276, 2.142, 23.748], [6.514, 8.826, 16.979], [7.166, 6.234, 19.984], [3.775, 8.862, 22.36], [2.002, 5.11, 20.585], [2.208, 3.618, 17.318], [4.145, 8.871, 19.826], [9.027, 9.977, 22.647], [0.279, 8.863, 22.36], [2.026, 4.727, 22.647], [7.275, 3.613, 22.358], [7.555, -0.208, 18.252], [2.373, 8.22, 15.962], [4.574, 9.242, 17.952], [9.004, -0.355, 20.54], [3.012, 1.482, 17.869], [9.025, 0.845, 24.12], [0.274, 6.138, 22.162], [3.658, 3.543, 15.769], [6.22, 3.027, 16.881], [0.461, 4.244, 18.246], [8.934, 2.754, 16.828], [1.797, 1.936, 13.186], [6.73, 5.651, 16.128], [7.089, 5.346, 12.482], [5.128, 7.534, 16.063], [5.295, 5.128, 14.268], [7.746, 7.796, 15.869], [0.051, 6.518, 15.333], [7.599, 7.742, 18.714], [4.834, 1.321, 16.218], [1.162, 2.403, 15.9], [3.944, 8.388, 13.61], [0.489, 0.162, 14.738], [6.413, -0.211, 15.691], [8.317, 9.55, 13.933], [1.469, -0.328, 16.741]]}, "run_times": ["melt and quench of 2 cells with the learned potential PET-MAD, 64 runs (162 atoms): 2,928 to 5,736 s each on 4 vCPUs (AMD EPYC, Intel Xeon).", "r²SCAN relaxation, 128 runs (162 atoms): 255 to 2,929 s each on 16 vCPUs (AMD EPYC, Intel Xeon).", "HSE06 single point, 4 runs (162 atoms): 498 to 577 s each on 16 vCPUs (AMD EPYC)."]}